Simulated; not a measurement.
{"reaction": "[Cu(OH)(H₂O)₅]⁺ + H⁺ + e⁻ ⇌ [Cu(H₂O)₄]⁺ + 2 H₂O", "what": "Reduction of Cu(II) with only water's ligands, at a net charge of +1, to Cu(I), with a proton for each electron", "about": "An equilibrium in water at 25 °C and infinite dilution, of the sort that decides what wet etches, cleans and polishes dissolve and keep in solution. A complex here has one central atom, and is given in its lowest form found, with whatever number of bound waters that has. Ions and ligands are crossed to fill series, so many of these species would really precipitate, polymerise or react further, or form too slowly to be seen, and none of that is considered.", "series": ["Reduction of M(II) with only water's ligands, at a net charge of +1, to M(I), with a proton for each electron", "Reduction of Cu(II) with only water's ligands, at a net charge of q, to Cu(I), with a proton for each electron"], "method": {"solvent": "There are two models of the water, both inside a continuum. The fuller one gives each solute 12 explicit outer waters, beyond any that are bound to its centre. The other has no outer waters. The continuum has no hydrogen bonds, and hydrates small or highly charged ions too weakly, so without outer waters a reaction that neutralises charge is often too favourable by many powers of ten.", "structures": "The learned potential OrbMol-v2, with a cheap continuum and corrections from DFT, searched the number of bound waters, the donors, the protons' places, the shape and the conformation. The lowest forms were then relaxed in B3LYP-D4 by PySCF, in C-PCM water with SMD's radii, with def2-SVP on H to F, def2-TZVP on heavier atoms (less the main groups' f functions), and diffuse functions on N, chalcogens and halogens. They were ranked by their free energy in ωB97M-V, the main method, less 8 kJ/mol for each bound water, which is our estimate of its gain from outer waters. The lowest was given outer waters, as were any close second and any likely form with one or two more bound waters, which may last only among outer ones. The lowest of those was then taken, by that method and the potential's vibrations, or by DFT's own where those were in doubt. It's used in every method. The model with no outer waters uses the form from which that cluster was begun, which needn't be its own lowest. Except under its clusters, a species is described below as it is with no outer waters.", "outer_waters": "The learned potential searched about 250 arrangements of the outer waters on that form, and B3LYP-D4 relaxed the whole of the likeliest cluster in which the solute keeps its protons and ligands. Its vibrations are from one-sided differences of DFT's forces, less the potential's estimate of their anharmonic error. A solute X has the chemical potential of X(H₂O)₁₂, less that of (H₂O)₁₂ at a twelfth of the liquid's concentration. One minimum so stands for the liquid's many arrangements. Bound waters may come off as it relaxes, which leaves more than 12 outer ones, and those further ones are subtracted at water's own chemical potential. The solute's conformation isn't searched again among the waters, so it may keep an inner hydrogen bond that they would really open. A free ligand, or an ion with only water's ligands, usually has the mean of two or three independent searches. Any CCSD(T) value with outer waters is ωB97M-V's, plus what CCSD(T) changes in the reaction without them, in which each proton is for this counted as H₃O⁺ less H₂O. There is none if a species has another form among the waters.", "free_energies": "All methods share the terms for nuclear motion: a rigid rotor with B3LYP-D4's unscaled harmonic vibrations, from differences of its forces, with Grimme's free-rotor entropy for modes under about 100 cm⁻¹. Small imaginary wavenumbers, which waters' nearly free turns often give, count as real. The terms include the spin's multiplicity and the symmetry number, which for a complex and its clusters is that of its donors on the nearest ideal polyhedron, halved if it's chiral and its ligand isn't. A linear complex has the whole molecule's, if that is larger. Other forms, conformers and orbital degeneracy aren't counted. Solutes are at 1 mol/L, and water is the pure liquid.", "energies": "Final energies are single points by PySCF, in the def2-TZVPD basis with density fitting, in SMD's continuum of water at 25 °C, with SMD18's radii for Br and I and at least 2 Å for each metal. Elements past Kr have def2's scalar-relativistic core potentials, and there is no other relativity, no spin–orbit coupling and no counterpoise correction. The second continuum is C-PCM, with 1.2 times the van der Waals radii (1.32 Å for H, and at least 2.4 Å for metals) and no surface tensions. The values in a vacuum are on the same structures. There most ions with two or more negative charges don't bind their last electrons, which only the basis holds in. Open shells are unrestricted. Several fillings of the centre's open shell were tried where its levels lie close.", "water": "With outer waters, a water molecule's chemical potential is the step from (H₂O)₁₂ to (H₂O)₁₃, by the means of about 16 searches of each. Without them, it's that of one molecule in the continuum, at 55.34 mol/L.", "electrons": "The electron is at the standard hydrogen electrode, with H₂ gas at 1 bar calculated in the same method.", "properties": "Charges, spins and Wiberg's bond orders are of ωB97M-V's orbitals in SMD, in intrinsic atomic orbitals that are built on the free atoms' Hartree–Fock orbitals. The frontier levels are that calculation's too, where the lowest empty one is often a diffuse state, and the dipole is about the centre of mass.", "tests": "Of 464 species that were searched again with twice the starts, 13 came out over 14 kJ/mol lower with outer waters, which is 2.5 powers of ten in a constant, and 13 as much higher. The largest fall was 25 kJ/mol. Of 925 searches of outer waters on ions that had several, 1 ended over 25 kJ/mol above their middle one, or the lower of two. Such a stray is left out, but wouldn't be noticed in a complex with a ligand, which nearly always has only one. In 189 reactions with no outer waters, ωB97M-V/def2-QZVPPD was 2.9 kJ/mol from the main method on average (4.2% of their free energies' mean size). In 189 reactions with no outer waters, ωB97M-V by Psi4 was 0.9 kJ/mol from the main method on average (1.3% of their free energies' mean size).", "runs": "The runs below include those on rival forms, whose warnings needn't apply to the forms that are used."}, "results": [{"model": "with 12 outer waters", "equation": "[Cu(OH)(H₂O)₅]⁺ + H⁺ + e⁻ ⇌ [Cu(H₂O)₄]⁺ + 2 H₂O", "known_error": "Against 76 potentials that were measured, or follow from measured constants, ωB97M-V's values with 12 outer waters were 0.20 V off on average (34% of their mean size), with a mean error of +0.12. The other methods' average misses were: PBE0-D3(BJ) 0.19, r²SCAN-D4 0.31, CCSD(T) 0.08 (on 12). Between like-charged cases that differ only in the ion or the ligand, the 104 changes were off by 35% of their measured mean size, and 96% of the 83 of 0.2 V or more had the right sign. Within one oxidation state, the 46 changes were off by 14% of their measured mean size, and 100% of the 35 of 0.2 V or more had the right sign. The check of ωB97M-V, whose marks were 0.3 V, 50% and 85%, was passed. For the 6 with this case's charges, the mean error was +0.16, with a standard deviation of 0.28. For the 12 with this ion, the mean error was −0.09, with a standard deviation of 0.09. For the 47 with only water's ligands, the mean error was +0.14, with a standard deviation of 0.27.", "scatter": "Independent searches of one solute's outer waters scatter by about 6 kJ/mol, which here is a standard deviation of about 0.05 in the value.", "standard potential against the hydrogen electrode, in V": {"ωB97M-V": 0.53, "PBE0-D3(BJ)": 0.55, "r²SCAN-D4": 0.18}, "agreement": "The 3 methods agree in sign, and span 0.37, or 70% of ωB97M-V's value. They share the structures and the model of the water, whose errors aren't in that spread."}, {"model": "with no outer waters", "equation": "[Cu(OH)(H₂O)₅]⁺ + H⁺ + e⁻ ⇌ [Cu(H₂O)₄]⁺ + 2 H₂O", "known_error": "Against 76 potentials that were measured, or follow from measured constants, ωB97M-V's values with no outer waters were 0.47 V off on average (83% of their mean size), with a mean error of +0.43. The other methods' average misses were: PBE0-D3(BJ) 0.36, r²SCAN-D4 0.27, LC-ωPBE-D3(BJ) 0.44, CCSD(T) 0.29 (on 12). Between like-charged cases that differ only in the ion or the ligand, the 104 changes were off by 29% of their measured mean size, and 99% of the 83 of 0.2 V or more had the right sign. Within one oxidation state, the 46 changes were off by 18% of their measured mean size, and 100% of the 35 of 0.2 V or more had the right sign. The check of ωB97M-V, whose marks were 0.3 V, 50% and 85%, was missed. For the 6 with this case's charges, the mean error was +0.26, with a standard deviation of 0.21. For the 12 with this ion, the mean error was +0.38, with a standard deviation of 0.18. For the 47 with only water's ligands, the mean error was +0.43, with a standard deviation of 0.37.", "standard potential against the hydrogen electrode, in V": {"ωB97M-V": 0.93, "PBE0-D3(BJ)": 0.89, "r²SCAN-D4": 0.5, "LC-ωPBE-D3(BJ)": 1.13}, "agreement": "The 4 methods agree in sign, and span 0.63, or 68% of ωB97M-V's value. They share the structures and the model of the water, whose errors aren't in that spread.", "in_another_continuum": {"ωB97M-V in C-PCM": 1.02}}], "change_per_unit_of_pH_V": -0.059, "free_energy's_parts_kJ_per_mol, with H₂ as the reductant": {"ωB97M-V energy in a vacuum": -66.5, "ωB97M-V SMD solvation": 5.5, "B3LYP-D4 nuclear motion, with spin and symmetry": -28.6, "total with no outer waters": -89.6, "ωB97M-V change to the model with outer waters": 38.2, "total with 12 outer waters": -51.4}, "species": [{"species": "[Cu(OH)(H₂O)₅]⁺", "spin": "doublet", "spins_tried": ["doublet"], "ωB97M-V_⟨S²⟩": 0.751, "coordination_number": 6, "shape": "octahedral", "opposite_each_other": ["H₂O and H₂O", "H₂O and H₂O", "H₂O and OH"], "bonds_to_the_centre": [{"donor": "OH", "B3LYP-D4_lengths_Å": [1.881], "ωB97M-V_bond_orders": [0.37]}, {"donor": "H₂O", "B3LYP-D4_lengths_Å": [2.039, 2.149, 2.152, 2.328, 2.335], "ωB97M-V_bond_orders": [0.15, 0.12, 0.12, 0.08, 0.08]}], "ωB97M-V_charges_e": {"Cu": 1.43, "H₂O, on average": 0.06, "OH": -0.75}, "ωB97M-V_spin_on_the_centre": 0.77, "most_positive_proton": {"on": "O", "ωB97M-V_charge_e": 0.438, "B3LYP-D4_bond_length_Å": 0.972}, "ωB97M-V_levels_eV": {"highest filled": -10.103, "lowest empty": -0.353}, "ωB97M-V_dipole_D": 8.16, "ωB97M-V_SMD_solvation_energy_kJ_per_mol": -352.3, "B3LYP-D4_zero_point_energy_kJ_per_mol": 347.7, "symmetry_number": 4, "searched": {"relaxations by the learned potential": 264, "constitutions ranked by DFT": 8, "forms that DFT began to relax": 6}, "other_forms": [{"form": "[Cu(OH)(H₂O)₄]⁺", "spin": "doublet", "shape": "square pyramidal", "donors": {"H₂O": 4, "OH": 1}, "free_energy_above_it_with_no_outer_waters_kJ_per_mol": {"ωB97M-V": 1.3, "PBE0-D3(BJ)": -1.6, "r²SCAN-D4": 2.1, "LC-ωPBE-D3(BJ)": -4.8}}, {"form": "[Cu(OH)(H₂O)₃]⁺", "spin": "doublet", "shape": "square planar", "donors": {"H₂O": 3, "OH": 1}, "free_energy_above_it_with_no_outer_waters_kJ_per_mol": {"ωB97M-V": 13.3, "PBE0-D3(BJ)": 8.0, "r²SCAN-D4": 15.1, "LC-ωPBE-D3(BJ)": 2.7}}], "B3LYP-D4_harmonic_wavenumbers_cm⁻¹": "13 37 50 62 71 83 84 97 101 110 129 134 151 162 175 178 196 231 294 296 318 345 387 394 446 452 493 517 540 549 653 791 1571 1572 1576 1578 1586 3745 3749 3750 3761 3761 3803 3817 3824 3825 3839 3840", "B3LYP-D4_atoms_Å": "Cu 0.000 0.000 0.000; O 2.136 0.075 -0.254; O 0.059 1.997 0.409; O -2.119 0.163 0.315; O -0.196 -1.829 -0.396; O 0.339 -0.341 2.278; O -0.215 0.677 -2.225; H 2.414 -0.294 -1.109; H 0.682 -2.225 -0.498; H 0.967 2.335 0.479; H -2.536 -0.701 0.165; H 0.386 1.396 -2.479; H 0.533 -1.280 2.428; H -2.540 0.758 -0.326; H 0.012 -0.055 -2.818; H -0.367 2.226 1.252; H 1.112 0.129 2.629; H 2.594 -0.463 0.412", "its_clusters_with_outer_waters": [{"hydrogen_bonds_given_to_the_outer_waters": 11, "hydrogen_bonds_taken_from_them": 6, "ωB97M-V_charge_on_them_e": 0.24, "B3LYP-D4_bonds_to_the_centre_Å": {"OH": [1.935], "H₂O": [2.023, 2.066, 2.077, 2.484, 2.528]}, "ωB97M-V_chemical_potential_less_that_with_no_outer_waters_kJ_per_mol": -20.0}, {"hydrogen_bonds_given_to_the_outer_waters": 11, "hydrogen_bonds_taken_from_them": 4, "ωB97M-V_charge_on_them_e": 0.32, "B3LYP-D4_bonds_to_the_centre_Å": {"OH": [1.938], "H₂O": [2.004, 2.047, 2.059, 2.49, 2.572]}, "ωB97M-V_chemical_potential_less_that_with_no_outer_waters_kJ_per_mol": -29.3}, {"its_form_in_this_cluster": {"form": "[Cu(OH)(H₂O)₄]⁺", "spin": "doublet", "shape": "square pyramidal", "donors": {"H₂O": 4, "OH": 1}}, "hydrogen_bonds_given_to_the_outer_waters": 8, "hydrogen_bonds_taken_from_them": 4, "ωB97M-V_charge_on_them_e": 0.22, "B3LYP-D4_bonds_to_the_centre_Å": {"OH": [1.92], "H₂O": [2.023, 2.04, 2.059, 2.312]}, "ωB97M-V_chemical_potential_less_that_with_no_outer_waters_kJ_per_mol": -19.6}], "the_first_cluster's_B3LYP-D4_atoms_Å": "Cu 0.000 0.000 0.000; O 2.479 0.419 -0.257; O -0.258 1.944 0.499; O -2.422 -0.206 0.513; O 0.123 -1.841 -0.582; O 0.385 -0.482 1.971; O -0.355 0.602 -1.956; H 2.806 -0.144 -0.995; H 0.905 -2.271 -0.192; H 0.546 2.476 0.283; H -2.532 -1.178 0.439; H 0.062 1.467 -2.233; H -0.173 -1.239 2.304; H -2.818 0.170 -0.307; H -0.025 -0.088 -2.581; H -0.398 2.038 1.478; H 1.334 -0.769 2.070; H 2.811 -0.017 0.559; O 0.696 2.955 -2.677; H 1.307 3.131 -1.922; H 1.264 2.892 -3.459; O 4.704 -1.281 4.073; H 4.574 -2.059 4.639; H 5.639 -1.320 3.818; O 0.678 -1.640 -3.087; H 0.245 -2.285 -3.665; H 0.419 -1.870 -2.129; O 3.222 -1.433 -2.182; H 2.394 -1.551 -2.710; H 3.953 -1.386 -2.816; O 2.963 -1.159 1.945; H 3.603 -1.245 2.690; H 3.030 -1.968 1.386; O -2.033 -2.931 0.361; H -1.176 -2.614 -0.079; H -2.364 -3.685 -0.147; O -0.610 1.817 3.186; H -0.154 0.964 3.019; H -1.566 1.570 3.177; O -3.113 0.833 -1.949; H -2.137 0.828 -2.083; H -3.362 1.769 -1.938; O -1.135 -2.509 2.882; H -1.571 -2.791 2.040; H -1.851 -2.166 3.438; O -3.222 1.007 2.812; H -3.566 0.342 3.427; H -3.001 0.509 1.984; O 2.095 3.038 -0.351; H 2.451 2.111 -0.299; H 2.725 3.617 0.102; O 2.781 -3.061 0.010; H 3.072 -2.600 -0.811; H 3.133 -3.961 -0.047"}, {"species": "[Cu(H₂O)₄]⁺", "spin": "singlet", "coordination_number": 4, "shape": "tetrahedral", "bonds_to_the_centre": [{"donor": "H₂O", "B3LYP-D4_lengths_Å": [2.13, 2.135, 2.158, 2.171], "ωB97M-V_bond_orders": [0.12, 0.11, 0.1, 0.1]}], "ωB97M-V_charges_e": {"Cu": 0.76, "H₂O, on average": 0.06}, "most_positive_proton": {"on": "O", "ωB97M-V_charge_e": 0.43, "B3LYP-D4_bond_length_Å": 0.97}, "ωB97M-V_levels_eV": {"highest filled": -8.526, "lowest empty": 0.333}, "ωB97M-V_dipole_D": 4.19, "ωB97M-V_SMD_solvation_energy_kJ_per_mol": -285.2, "B3LYP-D4_zero_point_energy_kJ_per_mol": 247.7, "B3LYP-D4_symmetric_stretch_of_the_bonds_to_the_centre_cm⁻¹": 277, "symmetry_number": 12, "searched": {"relaxations by the learned potential": 264, "constitutions ranked by DFT": 9, "forms that DFT began to relax": 6}, "other_forms": [{"form": "[Cu(H₂O)₃]⁺", "spin": "singlet", "shape": "T-shaped", "donors": {"H₂O": 3}, "free_energy_above_it_with_no_outer_waters_kJ_per_mol": {"ωB97M-V": -3.2, "PBE0-D3(BJ)": -3.8, "r²SCAN-D4": -4.4, "LC-ωPBE-D3(BJ)": -6.5}}, {"form": "[Cu(H₂O)₂]⁺", "spin": "singlet", "shape": "linear", "donors": {"H₂O": 2}, "free_energy_above_it_with_no_outer_waters_kJ_per_mol": {"ωB97M-V": -0.9, "PBE0-D3(BJ)": -2.3, "r²SCAN-D4": 0.8, "LC-ωPBE-D3(BJ)": -6.2}}], "B3LYP-D4_harmonic_wavenumbers_cm⁻¹": "18i 22 30 32 36 42 56 61 69 231 242 257 277 355 359 372 376 453 454 480 490 1576 1577 1582 1584 3758 3762 3763 3764 3830 3834 3836 3836", "B3LYP-D4_atoms_Å": "Cu 0.000 0.000 0.000; O -1.035 -0.252 1.877; O -1.102 1.584 -0.995; O 1.957 0.747 0.411; O -0.108 -1.742 -1.220; H 2.644 0.379 -0.167; H -1.988 -0.083 1.807; H -1.419 1.326 -1.876; H 0.751 -2.166 -1.375; H -0.970 -1.152 2.235; H -0.565 2.377 -1.151; H 2.263 0.556 1.312; H -0.661 -2.442 -0.836", "forms_compared_with_outer_waters": {"about": "Each is from its own search, and as DFT left it. Their free energies are by ωB97M-V and the learned potential's vibrations, and are unsure by about 10 kJ/mol. ", "forms": [{"form": "[Cu(H₂O)₄]⁺", "spin": "singlet", "shape": "tetrahedral", "donors": {"H₂O": 4}, "free_energy_kJ_per_mol": 0}, {"form": "[Cu(H₂O)₃]⁺", "spin": "singlet", "shape": "trigonal planar", "donors": {"H₂O": 3}, "free_energy_kJ_per_mol": 6}]}, "its_clusters_with_outer_waters": [{"hydrogen_bonds_given_to_the_outer_waters": 8, "hydrogen_bonds_taken_from_them": 4, "ωB97M-V_charge_on_them_e": 0.31, "B3LYP-D4_bonds_to_the_centre_Å": {"H₂O": [2.062, 2.175, 2.176, 2.201]}, "ωB97M-V_chemical_potential_less_that_with_no_outer_waters_kJ_per_mol": -1.8}, {"hydrogen_bonds_given_to_the_outer_waters": 8, "hydrogen_bonds_taken_from_them": 4, "ωB97M-V_charge_on_them_e": 0.32, "B3LYP-D4_bonds_to_the_centre_Å": {"H₂O": [2.064, 2.183, 2.183, 2.208]}, "ωB97M-V_chemical_potential_less_that_with_no_outer_waters_kJ_per_mol": -3.8}], "the_first_cluster's_B3LYP-D4_atoms_Å": "Cu 0.000 0.000 0.000; O -1.243 -0.816 1.587; O -0.561 1.588 -1.189; O 1.847 0.401 1.077; O 0.334 -1.985 -0.891; H 2.580 -0.033 0.571; H -2.010 -0.220 1.796; H -0.926 1.271 -2.058; H 1.160 -2.383 -0.510; H -1.613 -1.654 1.233; H 0.247 2.119 -1.410; H 1.729 -0.101 1.919; H -0.414 -2.536 -0.573; O -1.466 0.559 -3.505; H -0.729 -0.091 -3.618; H -1.395 1.161 -4.262; O 0.920 -0.930 3.281; H 0.073 -0.993 2.778; H 1.194 -1.846 3.436; O 2.811 0.489 -2.815; H 2.424 1.334 -2.498; H 2.047 -0.072 -3.079; O -3.188 0.979 2.108; H -4.077 0.683 1.861; H -2.965 1.700 1.464; O -1.884 -3.195 0.277; H -1.788 -4.045 0.736; H -2.699 -3.278 -0.243; O 1.777 2.849 -1.705; H 1.807 3.703 -2.161; H 2.236 2.979 -0.837; O 3.858 -0.528 -0.515; H 4.531 0.132 -0.227; H 3.505 -0.186 -1.378; O -2.367 2.919 0.377; H -1.733 2.476 -0.241; H -3.056 3.295 -0.193; O 2.981 2.827 0.744; H 2.797 3.508 1.408; H 2.503 2.010 1.041; O 5.437 1.605 0.294; H 4.647 2.142 0.537; H 5.926 1.485 1.122; O 2.689 -2.930 0.079; H 3.225 -2.115 -0.063; H 2.664 -3.050 1.040; O 0.641 -1.167 -3.430; H 0.767 -1.895 -4.058; H 0.507 -1.588 -2.540"}], "run_times": ["a search by a learned potential (OrbMol-v2, with a cheap continuum), with single points by B3LYP-D4 in C-PCM water in PySCF, 3 runs (3 to 18 atoms): 18 to 184 s each on 8 vCPUs (AMD EPYC).", "relaxation of the likeliest forms by B3LYP-D4 in C-PCM water, in PySCF, 3 runs (12 to 18 atoms): 269 to 1,647 s each on 8 vCPUs (AMD EPYC).", "a search by a learned potential (OrbMol-v2, with a cheap continuum), with single points and forces by B3LYP-D4 in C-PCM water in PySCF, 2 runs (13 to 18 atoms): 83 to 137 s each on 8 vCPUs (AMD EPYC, Intel Xeon).", "relaxation of the likeliest forms by B3LYP-D4 in C-PCM water, in PySCF, 2 runs (3 to 13 atoms): 17 to 305 s each on 4 vCPUs (AMD EPYC).", "vibrations by B3LYP-D4 in C-PCM water, in PySCF, 6 runs (2 to 13 atoms): 5 to 229 s each on 4 vCPUs (AMD EPYC).", "def2-TZVPD single points in PySCF, in four functionals in SMD water, and in ωB97M-V also in C-PCM and a vacuum, 10 runs (2 to 18 atoms): 5 to 493 s each on 4 vCPUs (AMD EPYC, Intel Xeon).", "vibrations by B3LYP-D4 in C-PCM water, in PySCF, 3 runs (15 to 18 atoms): 246 to 338 s each on 16 vCPUs (AMD EPYC, Intel Xeon).", "a search of outer waters by a learned potential (OrbMol-v2, with a cheap continuum), 7 runs (46 to 54 atoms): 643 to 1,251 s each on 32 vCPUs (AMD EPYC).", "relaxation with outer waters by B3LYP-D4 in C-PCM water, in PySCF, 7 runs (46 to 54 atoms): 387 to 1,215 s each on 16 vCPUs (AMD EPYC, Intel Xeon).", "vibrations with outer waters by B3LYP-D4 in C-PCM water, in PySCF, 13 runs (49 to 54 atoms): 1,102 to 1,948 s each on 32 vCPUs (AMD EPYC, Intel Xeon).", "def2-TZVPD single points in PySCF, in three functionals in SMD water, 7 runs (46 to 54 atoms): 637 to 1,596 s each on 16 vCPUs (AMD EPYC).", "relaxation by B3LYP-D4 in C-PCM water, in PySCF (2 atoms): 17 s on 4 vCPUs (AMD EPYC)."]}